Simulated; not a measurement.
{"formula": "Rb3KCaCl6", "space_group": "R-3c", "property": "relaxed structure and formation energy", "method": {"name": "r²SCAN+rVV10", "program": "dft"}, "notes": ["A learned potential took the relaxation's first steps, and DFT finished it. No distortion of lower symmetry was looked for, except any that an order of spins or orbitals brings, so the crystal may be unstable against one.", "The hull is built from a list of measured and predicted phases of these elements, in the same method. Most of those were relaxed by a learned potential and then loosely by DFT, which in a few left the potential's cell as it was.", "The formation energy is relative to bcc Rb, bcc K, fcc Ca and Cl₂ molecules.", "Our list of phases has no other structure of this formula, so none was compared.", "The gap of a halide in r²SCAN+rVV10 is typically 25 to 35% too narrow, by our tests."], "structure": {"cell": {"a": 12.491, "c": 15.159}, "sites": [["Rb", "18e", 0.3742, 0, 0.25], ["K", "6a", 0, 0, 0.25], ["Ca", "6b", 0, 0, 0], ["Cl", "36f", 0.0271, 0.1877, 0.3942]], "relaxed_in": "r²SCAN+rVV10", "before_relaxation": {"source": "a guess, made by putting other elements into another crystal's structure, and relaxing or resizing it with learned potentials", "space_group": "R-3c", "cell": {"a": 12.687, "c": 15.288}, "sites": [["Rb", "18e", 0.3743, 0, 0.25], ["K", "6a", 0, 0, 0.25], ["Ca", "6b", 0, 0, 0], ["Cl", "36f", 0.0273, 0.1861, 0.3945]]}}, "values": {"formation_energy_eV_per_atom": -2.46, "energy_above_hull_meV_per_atom": 0, "cohesive_energy_eV_per_atom": 3.69, "band_gap_eV": 5.78, "gap_is_direct": true, "least_direct_gap_eV": 5.78, "density_g_per_cm3": 2.67, "volume_Å3_per_atom": 31.03, "magnetic_order": "none", "dimensions_of_bonding": 3, "is_polar": false, "nearest_neighbours_Å": {"Ca–Cl": 2.72, "K–Cl": 3.1, "Rb–Cl": 3.33}, "neighbours": {"Rb": "8 Cl at 3.33 to 3.48 Å", "K": "6 Cl at 3.10 Å [distorted KCl₆ trigonal prism]", "Ca": "6 Cl at 2.72 Å [CaCl₆ octahedron]", "Cl": "1 Ca at 2.72 Å, 1 K at 3.10 Å and 4 Rb at 3.33 to 3.48 Å"}, "shortest_distances_of_other_pairs_Å": {"K–Ca": 3.79}, "lowest_mixture_of_other_formulas": [{"formula": "Rb4CaCl6", "space_group": "R-3c", "share_of_atoms": 0.667, "formation_energy_eV_per_atom": -2.455, "structure_is_from": "Alexandria"}, {"formula": "KCl", "space_group": "Fm-3m", "share_of_atoms": 0.182, "formation_energy_eV_per_atom": -2.288, "structure_is_from": "the Materials Project"}, {"formula": "RbCaCl3", "space_group": "Pnma", "share_of_atoms": 0.151, "formation_energy_eV_per_atom": -2.646, "structure_is_from": "Alexandria"}], "energy_above_that_mixture_meV_per_atom": -7}, "notes_on_the_results": {"notes": ["The relaxed crystal is itself among the listed phases, one built by analogy with a form of Rb₃KCdCl₆.", "No moments survive from a start with parallel spins.", "The band gap is direct, at Γ."], "on_the_method": {"known_error": "On compounds with a large volume per atom in our tests, it missed measured formation enthalpies by 0.06 eV per atom and volumes by 1.7% on average. Its competing phases and elements may have used any of our builds. Put on one zero, their energies agreed within 0.13 meV per atom in nine of ten, but about one magnetic run in fifty ended in another state."}}, "run_times": {"relaxation_and_ground_state": ["The learned potential PET-MAD, first guess at the structure, which DFT may not use (22 atoms): 9 s on 4 vCPUs (AMD EPYC).", "r²SCAN+rVV10 single point, 2 runs (22 atoms): 5 s (3×3×3 k-mesh, spin-polarised) and 5 s (54 k-points) on 16 vCPUs (AMD EPYC).", "r²SCAN+rVV10 relaxation (22 atoms, 3×3×3 k-mesh, 5 steps): 6 s on 16 vCPUs (AMD EPYC).", "r²SCAN+rVV10 single point with band energies (22 atoms, 3×3×3 k-mesh, bands at 27 k-points): 15 s on 16 vCPUs (Intel Xeon).", "r²SCAN+rVV10 single point with band energies (22 atoms, 3×3×3 k-mesh, bands at 3 k-points): 22 s on 4 vCPUs (Intel Xeon).", "Together these used 10 vCPU-minutes."]}}